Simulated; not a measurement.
{"formula": "W3O8", "space_group": "Cmmm", "property": "relaxed structure and formation energy", "method": {"name": "r²SCAN+U (U = 3 eV on W)", "program": "dft", "known_error": "On oxides and halides with a U in our tests, it missed measured formation enthalpies by 0.03 eV per atom and volumes by 1% on average. Its competing phases and elements may have used any of our builds. Put on one zero, their energies agreed within 0.13 meV per atom in nine of ten, but about one magnetic run in fifty ended in another state."}, "notes": ["A learned potential took the relaxation's first steps, and DFT finished it. No distortion of lower symmetry was looked for, except any that an order of spins or orbitals brings, so the crystal may be unstable against one.", "The values with spin–orbit coupling rest on a further run, with no atom moved and the spins started along c. All the others leave it out.", "The hull is built from a list of measured and predicted phases of these elements, in the same method. Most of those were relaxed by a learned potential and then loosely by DFT, which in a few left the potential's cell as it was.", "The energies of the metals with a U, and of O₂, F₂ and Cl₂, each have a shift that is fitted to measured formation enthalpies.", "The states at the Fermi level are averaged over about 0.1 eV.", "A label such as W1 counts that element's sites, in the structure's order.", "The formation energy is relative to W's fitted energy and O₂'s fitted energy.", "The relaxed crystal is itself among the listed phases, one from the Materials Project.", "The formation energy isn't corrected for spin–orbit coupling.", "The magnetic orders were compared without spin–orbit coupling, which is strong on W, and can change which is lowest.", "r²SCAN+U can choose the wrong magnetic order, or give one to a crystal that really has none.", "A U can give moments to a compound with one d electron that really has none, as it does the metal SrVO₃, and VO₂, whose ions really pair."], "caution": "Some of these results are doubtful; see the notes after them.", "values": {"formation_energy_eV_per_atom": -2.147, "energy_above_hull_meV_per_atom": 14, "band_gap_eV": 0.0, "states_at_fermi_level_per_eV_per_atom": 0.07, "unenhanced_sommerfeld_coefficient_mJ_per_K2_per_mol_of_atoms": 0.17, "density_g_per_cm3": 8.92, "volume_Å3_per_atom": 11.51, "magnetic_order": "ferromagnetic", "kind_of_order_is_decided_in_this_method": true, "net_moment_μB_per_formula_unit": 2.0, "band_gap_with_spin_orbit_eV": 0.0, "states_at_fermi_level_with_spin_orbit_per_eV_per_atom": 0.07, "dimensions_of_bonding": 3, "is_polar": false, "nearest_neighbours_Å": {"W–O": 1.89}, "neighbours": {"W1": "6 O (2 at 1.89 and 4 at 1.98 Å) [WO₆ octahedron, angles 73 to 107°]", "W2": "7 O at 1.89 to 2.09 Å [WO₇ pentagonal bipyramid]", "O1": "2 W at 1.93 Å (180° apart)", "O2": "2 W at 1.89 Å (180° apart)", "O3": "2 W at 1.89 Å (177° apart)", "O4": "3 W (1 at 1.98, 1 at 2.03 and 1 at 2.09 Å)"}, "shortest_distances_of_other_pairs_Å": {"W–W": 3.31}, "lowest_mixture_of_other_formulas": [{"formula": "W17O47", "space_group": "P2/m", "share_of_atoms": 0.895, "formation_energy_eV_per_atom": -2.182, "structure_is_from": "the Materials Project"}, {"formula": "WO2", "space_group": "P4_2/mnm", "share_of_atoms": 0.105, "formation_energy_eV_per_atom": -1.988, "structure_is_from": "the Materials Project"}], "energy_above_that_mixture_meV_per_atom": 14}, "measured": ["Measured on W3O8 (monoclinic): formation enthalpy -2274 kJ/mol (298 K).", "Measured on W3O8 (monoclinic): formation enthalpy -2274 kJ/mol, or -2.143 eV/atom (298 K).", "Measured on W3O8 (phase not stated): formation enthalpy -2232.2 kJ/mol (298 K)."], "structure": {"cell": {"a": 6.367, "b": 10.494, "c": 3.788}, "sites": [["W", "2a", 0, 0, 0], ["W", "4i", 0, 0.3156, 0], ["O", "2b", 0.5, 0, 0], ["O", "2d", 0, 0, 0.5], ["O", "4j", 0, 0.3102, 0.5], ["O", "8p", 0.1855, 0.1516, 0]], "relaxed_in": "r²SCAN+U (U = 3 eV on W)", "before_relaxation": {"source": "a calculated one from the Materials Project", "space_group": "Cmmm", "cell": {"a": 6.37, "b": 10.501, "c": 3.791}, "sites": [["W", "2a", 0, 0, 0], ["W", "4i", 0, 0.3158, 0], ["O", "2b", 0.5, 0, 0], ["O", "2d", 0, 0, 0.5], ["O", "4j", 0, 0.3108, 0.5], ["O", "8p", 0.186, 0.1513, 0]]}}, "notes_on_the_results": {"notes": ["Through its 6 O, W1 shares edges with 2 W, and corners with 6 W (W–O–W 136 to 180°). Through its 7 O, W2 shares edges with 3 W, and corners with 5 W.", "Another structure of this formula, one from the Materials Project in space group Pbam, lies 12 meV per atom above the crystal.", "Occupations of the d shells' natural orbitals, out of 1 for each spin, with U = 3 eV on W: W1, majority 0.96, 0.38, 0.37 × 2, 0.34 and minority 0.35, 0.34, 0.25, 0.23, 0.11; W2, majority 0.56, 0.49, 0.38, 0.35, 0.33 and minority 0.36, 0.32, 0.30, 0.27, 0.25.", "The electrons with a U may settle in several states, and this is the lowest that a search found in this cell.", "The crystal comes out as a metal with its U, which suits insulators: a U favours moments, and an order of charges or orbitals that would open a gap can be missed.", "A U works against bonds between atoms of Mo or W, and favours moments in their place: in our tests with r²SCAN, it removed the pairs of MoO₂'s measured structure, and took the real La₂Mo₂O₇ from 9 to 67 meV per atom above the hull. Here such atoms have moments and lie near enough to bond, so those moments, the structure and any gap may be false, and the crystal may seem more stable than it is."]}, "run_times": {"relaxation_and_ground_state": ["r²SCAN+U single point, 12 runs (11 atoms): from 5 s (45 k-points, spin-polarised, light settings) to 85 s (224 k-points, spin-polarised, light settings) on 4 vCPUs, summing to 4.4 min.", "r²SCAN+U single point, 13 runs (spin-polarised): from 9 s (22 atoms, 112 k-points, light settings) to 19 s (22 atoms, 352 k-points) on 16 vCPUs (AMD EPYC), summing to 2.9 min.", "r²SCAN+U search for the lowest filling of the orbitals, 2 runs (11 atoms, 36 k-points, spin-polarised, light settings): 29 to 85 s each on 4 vCPUs.", "r²SCAN+U single point (11 atoms, 72 k-points, spin-polarised): 47 s on 4 vCPUs (AMD EPYC 9R45).", "r²SCAN+U relaxation, 3 runs (11 atoms): from 15 s (300 k-points, 7 steps) to 35 s (300 k-points, spin-polarised, 6 steps) on 4 vCPUs (Intel Xeon 6975P-C), summing to 80 s.", "r²SCAN+U relaxation, 4 runs (22 atoms, spin-polarised): from 16 s (150 k-points, 5 steps) to 38 s (352 k-points, 5 steps) on 16 vCPUs (AMD EPYC), summing to 1.7 min.", "r²SCAN+U single point with band energies (11 atoms, 704 k-points, bands at 289 k-points, spin-polarised): 12 s on 16 vCPUs (AMD EPYC).", "r²SCAN+U single point with band energies (11 atoms, 704 k-points, bands at 26 k-points, spin-polarised): 20 s on 4 vCPUs (Intel Xeon 6975P-C).", "r²SCAN+U single point with density of states (11 atoms, 150 k-points, 1,200-point k-mesh for the density of states, spin-polarised): 31 s on 4 vCPUs (Intel Xeon 6975P-C).", "r²SCAN+U+SOC single point with density of states (11 atoms, 150 k-points, 1,200-point k-mesh for the density of states): 3.2 min on 16 vCPUs (Intel Xeon).", "Together these used 2.7 vCPU-hours."]}}